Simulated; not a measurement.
{"formula": "Rb3NaW2O8", "space_group": "P-3m1", "property": "point defect", "of": {"defect": "O vacancy", "site_is_one_of": [["O", "2d", "1/3", "2/3", 0.0018], ["O", "6i", 0.1771, 0.8229, 0.6958]]}, "method": {"name": "r²SCAN supercell at one k-point, searched from several starting structures in PBEsol, corrected for its size, and set against HSE06's band edges", "program": "VASP 6.6.1, with our DFT code for the band edges and the permittivity, and pydefect 0.10.1 for the correction", "known_error": "Seven anion vacancies' levels were 0.6 eV from measured ones on average; formation energies were 0.5 eV off for Schottky and Frenkel pairs, nearly all in halides, and a like calculation of neutral oxygen vacancies was 0.8 eV off."}, "notes": ["Charges from +2 to −4 were calculated, in a supercell of 56 atoms whose images lie 10.0 Å apart. There, at one mean-value k-point, away from Γ, VASP relaxed 15 defect structures with PBEsol, and then, with r²SCAN, the best at each charge that the defect held. A relaxation stops, often at its first step in the second functional, once it is predicted to gain under 4 meV more in the first or 8 meV in the second, and that gain is counted. One that runs out of steps may have up to 50 meV left. The size correction (after Kumagai and Oba) uses a static permittivity of 5.4 to 10.0 by axis.", "Only the nearest neighbours are listed, so longer bonds may be left out.", "The remaining notes are on the crystal's structure and ground state.", "In a wide-gap oxide of Ti, V, Nb, Ta, Mo or W, the gap in r²SCAN is typically 0 to 15% below the measured edge of absorption, by our tests."], "caution": "Some of these results are doubtful; see the notes after them.", "values": {"stable_charges": null, "transition_levels": null, "formation_energy_with_fermi_level_at_valence_band_top_eV": null, "formation_energy_with_fermi_level_in_mid_gap_eV": null}, "structure": {"cell": {"a": 6.148, "c": 7.902}, "sites": [["Rb", "1a", 0, 0, 0], ["Rb", "2d", "1/3", "2/3", 0.3422], ["Na", "1b", 0, 0, 0.5], ["W", "2d", "1/3", "2/3", 0.7778], ["O", "2d", "1/3", "2/3", 0.0018], ["O", "6i", 0.1771, 0.8229, 0.6958]], "relaxed_in": "r²SCAN", "starting_structure": "a calculated one from the Materials Project"}, "ground_state": {"method": "r²SCAN", "program": "our DFT code", "energy_above_hull_meV_per_atom": 1, "magnetic_order": "none"}, "notes_on_the_results": {"notes": ["The band edges are HSE06's, by our DFT code, 6.5 eV apart. Aligned by the mean electrostatic potential, HSE06's valence-band top lies 0.71 eV below r²SCAN's, and its conduction-band bottom 0.17 eV above r²SCAN's, whose gap is 5.61 eV with the supercell's settings. These values leave out spin–orbit coupling, which hardly changes the ground state's gap. Unless it is said below, a deep level stays put while those edges move, so its depth changes by that edge's shift.", "The defect's levels aren't settled, since at a charge of −3 and −4 the whole cell rearranged. Started from the same rearrangement, the perfect supercell gains nothing that matters in PBEsol, so the rearrangement is the defect's own, and reaches too far for this cell.", "The study goes on without counting those runs of the defect, so none of the numbers below is settled. That leaves no calculated state at a charge of −3 and −4, though one there may be stable. It may lie far lower, so any formation energy below may be far too high, and any charge beyond those that were calculated is a guess. As the Fermi level rises through the gap, the defect's charge goes from +2 to 0, then −1. (+2/0) lies 3.58 eV above the valence-band top and 2.91 eV below the conduction-band bottom. It takes more than one electron at once (negative U), and there the charge +1 lies 0.30 eV higher. (0/−1) lies 6.25 eV above the valence-band top and 0.25 eV below the conduction-band bottom.", "At a charge of +2, one O atom nearby moves 2.2 Å, to lie between two empty sites, and then has 1 W at 1.75 Å, while 3 other O atoms move 2.1 Å towards the site. At a charge of 0, its nearest W (at first 1.77 Å away) moves about 0.1 Å outwards. At a charge of −1, with one unpaired electron and 76% of the atoms' spin on one W, its nearest W (at first 1.77 Å away) moves about 0.1 Å outwards.", "Formation energy, not settled: 0.83 eV with the Fermi level in mid-gap (−5.67 eV at the valence-band top and 1.25 eV at the conduction-band bottom), under the conditions of growth that favour the defect most, with a chemical potential, counted from the element at 0 K, of −3.66 eV for O, in equilibrium with elemental W, solid Na₂WO₄ from the Materials Project and solid Na₄WO₅ from the Materials Project. Under the conditions that favour it least, it costs 2.56 eV more. Where the energy is below zero, the defect would form until it had moved the Fermi level. These energies put the crystal 1 meV per atom above its competing phases of other formulas, which is within the functional's error, so it is taken as level with them, which narrows the chemical potentials' range or fixes them.", "At a charge of 0 the defect can capture a hole from the valence-band top, which frees 3.29 eV. Its luminescence isn't settled, since its levels aren't, so these numbers are only for information. The atoms then rearrange, by 22.9 amu^½ Å in mass-weighted distance, and give 1.23 eV to phonons, so the emission peaks at 2.06 eV. Of that relaxation, 0.48 eV is the correction for the cell's size, mostly for the ions' polarisation beyond it. The motion and its forces are only those within the cell. An atom moves by 1.5 Å or more, so that distance is too long if a like site lies nearer. By the forces that set off that motion, the phonons' mean energy is 29 meV, and so the Huang–Rhys factor is 43. That makes the band 0.44 eV wide at half its height in the cold, and 0.62 eV at 300 K. The two states' parabolas cross 0.86 eV up, which is the classical barrier to capture without light. Any error in HSE06's gap passes into these energies. This capture is at the level (+1/0), 3.29 eV above the valence-band top and 3.21 eV below the conduction-band bottom. That isn't among the levels above, since the state at a charge of +1 misses being stable by 0.30 eV where it comes nearest. In that state, with one unpaired electron and 71% of the atoms' spin on one W, one O atom nearby moves 1.8 Å, to lie between two empty sites, and then has 1 W at 1.83 Å, while 3 other O atoms move 1.6 to 1.8 Å towards the site.", "At a charge of −3 and −4 at least one starting structure didn't settle, or rearranged the whole cell, and is left out. It didn't settle on every site, so a lower one may have been missed.", "These further numbers aren't settled. States at a charge of −3 and −4 aren't counted, since the whole cell rearranged. If they are counted, then by r²SCAN's own states, at +2, +1, 0, −1, −2, −3 and −4, the uncounted state at a charge of −3 misses being stable by 0.32 eV, and the uncounted state at a charge of −4 misses being stable by 0.97 eV."]}, "run_times": {"this_property": ["Our DFT code, HSE06 single point with band energies (14 atoms, 18 k-points, bands at 1 k-point): 23 s on 16 vCPUs (AMD EPYC).", "Our DFT code, r²SCAN single point with band energies (14 atoms, 100 k-points, bands at 4 k-points): 8 s on 4 vCPUs (AMD EPYC).", "Our DFT code, r²SCAN DFPT Γ-point phonons, permittivity and Born charges with their ground state (14 atoms, 36 k-points, further k-points of its own for the field's response): 21 s on 16 vCPUs (AMD EPYC).", "pydefect, finite-size charge corrections, 22 runs: 2 to 4 s each on 4 vCPUs, summing to 51 s.", "Its runs, timed or not, include those on the perfect crystal, and any on an element, but not those behind its hull of competing phases."]}}